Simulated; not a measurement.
{"material": "amorphous Ti₀.₈Al₀.₂O₁.₉ on 4H-SiC", "family": "amorphous insulators on GaN and silicon carbide", "design": {"channel": "4H-SiC", "host": "Ti", "guest": "Al", "share": 0.2, "nitrogen": 0}, "what": "one periodic stack of amorphous Ti₀.₈Al₀.₂O₁.₉ and 4H-SiC(0001), with two interfaces", "formula": "Al6Ti24C120H24O69Si120", "method": "Quenched from the melt with the learned potential PET-MAD, and partly relaxed in r²SCAN with the channel's inner planes held. The barriers use this stack's line-up, HSE06 edges for the channel, and dielectric-dependent PBE0 edges for the vibrating glass. The channel is two mirrored halves, whose backs are capped with hydrogen and face each other across a gap.", "check_against_measurements": {"summary": "Barriers for holes were compared with 18 photoemission values from three groups, mostly of simple oxides on GaN. A change of insulator within one group's values was 0.63 eV off, against 1.03 eV for predicting no change, but among the metal oxides alone it was hardly better than predicting no change. Barriers for electrons failed the same check (1.6 eV off, no better than no change), and oxynitrides, the interface's own dipole and the other properties are unchecked.", "properties": {"barrier for holes": {"bar": "missed, with an error in a change of 0.63 eV, where 0.5 was allowed and predicting no change gives 1.03", "least_change_taken_as_resolved": "0.65 eV"}}, "failed": {"barrier for electrons": "an error in a change of 1.63 eV, against a bar of 0.50 and 1.60 for predicting no change"}}, "known_limit": "Against 12 measured cases on GaN and SiC, ten of this method's conduction edges were within about 0.8 eV, as often high as low. MgO's was about 3 eV too low, and that of an oxide of Al and Ti 1.5 eV too high. So a change in the barrier for electrons between insulators was no better than predicting none.", "caveats": ["By our own rule, a cell is partly crystallised if its cations' strongest Bragg peak is over half a perfect crystal's. Glassy ones have 0.15 to 0.4 of it, and some lie between.", "The hybrid's gaps of these glasses can miss those of real films by about 2 eV either way. Silica's is 9.9 eV against a measured 8.9 (Afanas'ev and Stesmans, 2000), and MgO's barriers on GaN are 2.3 eV for holes and 0.1 for electrons, against a measured 1.2 and 2.8 (Supardan and colleagues, 2019)."], "why_null": "On GaN, this method put the conduction edge about 3 eV too low for MgO, and 1.5 eV too high for an oxide of Al and Ti, so it gives no barrier for electrons for insulators like those.", "quench_ps": 13.8, "partly_crystallised": false, "strongest_bragg_peak_of_the_cations": 0.242, "barriers_ev": {"electrons": null, "holes": 1.98}, "r2scan_gap_at_one_k_point_ev": 1.7, "largest_force_left_ev_angstrom": 0.116, "structure_from_learned_potential": {"lattice_angstrom": [[9.228, 5.328, 0.0], [-9.228, 5.328, 0.0], [0.0, 0.0, 42.593]], "sites_fractional": [["Si", 0.9987, 0.5093, 0.6443], ["Si", 0.1664, 0.8364, 0.6437], ["Si", 0.9996, 0.0041, 0.6432], ["Si", 0.1686, 0.3372, 0.6439], ["Si", 0.3329, 0.6729, 0.644], ["Si", 0.3354, 0.1706, 0.6437], ["Si", 0.4993, 0.5011, 0.6421], ["Si", 0.6678, 0.8373, 0.6419], ["Si", 0.4995, 0.001, 0.6434], ["Si", 0.6642, 0.3324, 0.6432], ["Si", 0.8325, 0.6717, 0.6431], ["Si", 0.8385, 0.1711, 0.6444], ["C", 0.1664, 0.6709, 0.6285], ["C", 0.3331, 0.0024, 0.629], ["C", 0.1676, 0.1697, 0.6291], ["C", 0.3328, 0.5044, 0.6291], ["C", 0.5005, 0.8361, 0.6286], ["C", 0.4999, 0.3347, 0.6277], ["C", 0.6663, 0.669, 0.6283], ["C", 0.8346, 0.0042, 0.6279], ["C", 0.6686, 0.167, 0.6293], ["C", 0.83, 0.5026, 0.6291], ["C", 0.0004, 0.8369, 0.6287], ["C", 0.0024, 0.3408, 0.63], ["Si", 0.1665, 0.6672, 0.5845], ["Si", 0.3331, 0.0003, 0.5845], ["Si", 0.1669, 0.1671, 0.5846], ["Si", 0.3327, 0.5007, 0.5846], ["Si", 0.4999, 0.8339, 0.5843], ["Si", 0.4999, 0.3332, 0.584], ["Si", 0.6668, 0.6668, 0.5841], ["Si", 0.8336, 0.001, 0.5841], ["Si", 0.6671, 0.1663, 0.5847], ["Si", 0.8326, 0.5005, 0.5846], ["Si", 0.0002, 0.8339, 0.5844], ["Si", 0.0006, 0.3349, 0.585], ["C", 0.1667, 0.5, 0.5696], ["C", 0.3333, 0.8333, 0.5696], ["C", 0.1667, 1.0, 0.5696], ["C", 0.3333, 0.3333, 0.5696], ["C", 0.5, 0.6667, 0.5696], ["C", 0.5, 0.1667, 0.5696], ["C", 0.6667, 0.5, 0.5696], ["C", 0.8333, 0.8333, 0.5696], ["C", 0.6667, 1.0, 0.5696], ["C", 0.8333, 0.3333, 0.5696], ["C", 0.0, 0.6667, 0.5696], ["C", 0.0, 0.1667, 0.5696], ["Si", 0.1667, 0.5, 0.5252], ["Si", 0.3333, 0.8333, 0.5252], ["Si", 0.1667, 1.0, 0.5252], ["Si", 0.3333, 0.3333, 0.5252], ["Si", 0.5, 0.6667, 0.5252], ["Si", 0.5, 0.1667, 0.5252], ["Si", 0.6667, 0.5, 0.5252], ["Si", 0.8333, 0.8333, 0.5252], ["Si", 0.6667, 1.0, 0.5252], ["Si", 0.8333, 0.3333, 0.5252], ["Si", 0.0, 0.6667, 0.5252], ["Si", 0.0, 0.1667, 0.5252], ["C", 0.1667, 0.6667, 0.5104], ["C", 0.3333, 0.0, 0.5104], ["C", 0.1667, 0.1667, 0.5104], ["C", 0.3333, 0.5, 0.5104], ["C", 0.5, 0.8333, 0.5104], ["C", 0.5, 0.3333, 0.5104], ["C", 0.6667, 0.6667, 0.5104], ["C", 0.8333, 0.0, 0.5104], ["C", 0.6667, 0.1667, 0.5104], ["C", 0.8333, 0.5, 0.5104], ["C", 0.0, 0.8333, 0.5104], ["C", 0.0, 0.3333, 0.5104], ["Si", 0.1667, 0.6667, 0.466], ["Si", 0.3333, 0.0, 0.466], ["Si", 0.1667, 0.1667, 0.466], ["Si", 0.3333, 0.5, 0.466], ["Si", 0.5, 0.8333, 0.466], ["Si", 0.5, 0.3333, 0.466], ["Si", 0.6667, 0.6667, 0.466], ["Si", 0.8333, 0.0, 0.466], ["Si", 0.6667, 0.1667, 0.466], ["Si", 0.8333, 0.5, 0.466], ["Si", 0.0, 0.8333, 0.466], ["Si", 0.0, 0.3333, 0.466], ["C", 1.0, 0.5, 0.4514], ["C", 0.1667, 0.8333, 0.4514], ["C", 0.0, 0.0, 0.4514], ["C", 0.1667, 0.3333, 0.4514], ["C", 0.3333, 0.6667, 0.4514], ["C", 0.3333, 0.1667, 0.4514], ["C", 0.5, 0.5, 0.4514], ["C", 0.6667, 0.8333, 0.4514], ["C", 0.5, 1.0, 0.4514], ["C", 0.6667, 0.3333, 0.4514], ["C", 0.8333, 0.6667, 0.4514], ["C", 0.8333, 0.1667, 0.4514], ["Si", 1.0, 0.5, 0.4069], ["Si", 0.1667, 0.8333, 0.4069], ["Si", 0.0, 0.0, 0.4069], ["Si", 0.1667, 0.3333, 0.4069], ["Si", 0.3333, 0.6667, 0.4069], ["Si", 0.3333, 0.1667, 0.4069], ["Si", 0.5, 0.5, 0.4069], ["Si", 0.6667, 0.8333, 0.4069], ["Si", 0.5, 1.0, 0.4069], ["Si", 0.6667, 0.3333, 0.4069], ["Si", 0.8333, 0.6667, 0.4069], ["Si", 0.8333, 0.1667, 0.4069], ["C", 0.1667, 0.6667, 0.3921], ["C", 0.3333, 0.0, 0.3921], ["C", 0.1667, 0.1667, 0.3921], ["C", 0.3333, 0.5, 0.3921], ["C", 0.5, 0.8333, 0.3921], ["C", 0.5, 0.3333, 0.3921], ["C", 0.6667, 0.6667, 0.3921], ["C", 0.8333, 0.0, 0.3921], ["C", 0.6667, 0.1667, 0.3921], ["C", 0.8333, 0.5, 0.3921], ["C", 0.0, 0.8333, 0.3921], ["C", 0.0, 0.3333, 0.3921], ["H", 0.1667, 0.6667, 0.367], ["H", 0.3333, 0.0, 0.367], ["H", 0.1667, 0.1667, 0.367], ["H", 0.3333, 0.5, 0.367], ["H", 0.5, 0.8333, 0.367], ["H", 0.5, 0.3333, 0.367], ["H", 0.6667, 0.6667, 0.367], ["H", 0.8333, 0.0, 0.367], ["H", 0.6667, 0.1667, 0.367], ["H", 0.8333, 0.5, 0.367], ["H", 0.0, 0.8333, 0.367], ["H", 0.0, 0.3333, 0.367], ["Si", 0.0012, 0.5085, 0.9998], ["Si", 0.1666, 0.8346, 0.0018], ["Si", 0.9986, 0.0014, 0.9987], ["Si", 0.1621, 0.3359, 0.0019], ["Si", 0.3342, 0.6672, 0.0002], ["Si", 0.3328, 0.1645, 0.0003], ["Si", 0.4879, 0.4889, 0.9985], ["Si", 0.6636, 0.8294, 0.9987], ["Si", 0.4979, 0.9961, 0.0011], ["Si", 0.663, 0.3341, 0.9985], ["Si", 0.8296, 0.669, 0.9983], ["Si", 0.835, 0.1679, 0.9993], ["C", 0.1691, 0.6693, 0.0155], ["C", 0.3331, 0.0001, 0.0158], ["C", 0.1653, 0.1672, 0.0139], ["C", 0.3304, 0.5, 0.0152], ["C", 0.5002, 0.8321, 0.0152], ["C", 0.4969, 0.3306, 0.0153], ["C", 0.6596, 0.6607, 0.0132], ["C", 0.8313, 0.9983, 0.014], ["C", 0.6662, 0.1666, 0.0131], ["C", 0.8309, 0.502, 0.0135], ["C", 0.9979, 0.8344, 0.0142], ["C", 0.9963, 0.3369, 0.0151], ["Si", 0.1673, 0.667, 0.0594], ["Si", 0.3336, 0.0003, 0.0596], ["Si", 0.1664, 0.1665, 0.0588], ["Si", 0.3334, 0.5003, 0.0592], ["Si", 0.5002, 0.8329, 0.0592], ["Si", 0.4997, 0.3332, 0.059], ["Si", 0.6652, 0.6651, 0.0582], ["Si", 0.8329, 0.9994, 0.0585], ["Si", 0.6668, 0.1669, 0.0584], ["Si", 0.8326, 0.5005, 0.0583], ["Si", 0.9991, 0.8335, 0.0588], ["Si", 0.999, 0.3342, 0.0592], ["C", 0.1667, 0.5, 0.0738], ["C", 0.3333, 0.8333, 0.0738], ["C", 0.1667, 1.0, 0.0738], ["C", 0.3333, 0.3333, 0.0738], ["C", 0.5, 0.6667, 0.0738], ["C", 0.5, 0.1667, 0.0738], ["C", 0.6667, 0.5, 0.0738], ["C", 0.8333, 0.8333, 0.0738], ["C", 0.6667, 1.0, 0.0738], ["C", 0.8333, 0.3333, 0.0738], ["C", 0.0, 0.6667, 0.0738], ["C", 0.0, 0.1667, 0.0738], ["Si", 0.1667, 0.5, 0.1182], ["Si", 0.3333, 0.8333, 0.1182], ["Si", 0.1667, 1.0, 0.1182], ["Si", 0.3333, 0.3333, 0.1182], ["Si", 0.5, 0.6667, 0.1182], ["Si", 0.5, 0.1667, 0.1182], ["Si", 0.6667, 0.5, 0.1182], ["Si", 0.8333, 0.8333, 0.1182], ["Si", 0.6667, 1.0, 0.1182], ["Si", 0.8333, 0.3333, 0.1182], ["Si", 0.0, 0.6667, 0.1182], ["Si", 0.0, 0.1667, 0.1182], ["C", 0.1667, 0.6667, 0.133], ["C", 0.3333, 0.0, 0.133], ["C", 0.1667, 0.1667, 0.133], ["C", 0.3333, 0.5, 0.133], ["C", 0.5, 0.8333, 0.133], ["C", 0.5, 0.3333, 0.133], ["C", 0.6667, 0.6667, 0.133], ["C", 0.8333, 0.0, 0.133], ["C", 0.6667, 0.1667, 0.133], ["C", 0.8333, 0.5, 0.133], ["C", 0.0, 0.8333, 0.133], ["C", 0.0, 0.3333, 0.133], ["Si", 0.1667, 0.6667, 0.1774], ["Si", 0.3333, 0.0, 0.1774], ["Si", 0.1667, 0.1667, 0.1774], ["Si", 0.3333, 0.5, 0.1774], ["Si", 0.5, 0.8333, 0.1774], ["Si", 0.5, 0.3333, 0.1774], ["Si", 0.6667, 0.6667, 0.1774], ["Si", 0.8333, 0.0, 0.1774], ["Si", 0.6667, 0.1667, 0.1774], ["Si", 0.8333, 0.5, 0.1774], ["Si", 0.0, 0.8333, 0.1774], ["Si", 0.0, 0.3333, 0.1774], ["C", 1.0, 0.5, 0.192], ["C", 0.1667, 0.8333, 0.192], ["C", 0.0, 0.0, 0.192], ["C", 0.1667, 0.3333, 0.192], ["C", 0.3333, 0.6667, 0.192], ["C", 0.3333, 0.1667, 0.192], ["C", 0.5, 0.5, 0.192], ["C", 0.6667, 0.8333, 0.192], ["C", 0.5, 1.0, 0.192], ["C", 0.6667, 0.3333, 0.192], ["C", 0.8333, 0.6667, 0.192], ["C", 0.8333, 0.1667, 0.192], ["Si", 1.0, 0.5, 0.2365], ["Si", 0.1667, 0.8333, 0.2365], ["Si", 0.0, 0.0, 0.2365], ["Si", 0.1667, 0.3333, 0.2365], ["Si", 0.3333, 0.6667, 0.2365], ["Si", 0.3333, 0.1667, 0.2365], ["Si", 0.5, 0.5, 0.2365], ["Si", 0.6667, 0.8333, 0.2365], ["Si", 0.5, 1.0, 0.2365], ["Si", 0.6667, 0.3333, 0.2365], ["Si", 0.8333, 0.6667, 0.2365], ["Si", 0.8333, 0.1667, 0.2365], ["C", 0.1667, 0.6667, 0.2513], ["C", 0.3333, 0.0, 0.2513], ["C", 0.1667, 0.1667, 0.2513], ["C", 0.3333, 0.5, 0.2513], ["C", 0.5, 0.8333, 0.2513], ["C", 0.5, 0.3333, 0.2513], ["C", 0.6667, 0.6667, 0.2513], ["C", 0.8333, 0.0, 0.2513], ["C", 0.6667, 0.1667, 0.2513], ["C", 0.8333, 0.5, 0.2513], ["C", 0.0, 0.8333, 0.2513], ["C", 0.0, 0.3333, 0.2513], ["H", 0.1667, 0.6667, 0.2764], ["H", 0.3333, 0.0, 0.2764], ["H", 0.1667, 0.1667, 0.2764], ["H", 0.3333, 0.5, 0.2764], ["H", 0.5, 0.8333, 0.2764], ["H", 0.5, 0.3333, 0.2764], ["H", 0.6667, 0.6667, 0.2764], ["H", 0.8333, 0.0, 0.2764], ["H", 0.6667, 0.1667, 0.2764], ["H", 0.8333, 0.5, 0.2764], ["H", 0.0, 0.8333, 0.2764], ["H", 0.0, 0.3333, 0.2764], ["Ti", 0.5684, 0.5826, 0.8881], ["O", 0.177, 0.8452, 0.9633], ["Ti", 0.2707, 0.4674, 0.9308], ["O", 0.447, 0.4458, 0.9609], ["O", 0.9894, 0.5407, 0.6816], ["O", 0.4279, 0.6422, 0.7949], ["Ti", 0.9843, 0.432, 0.8886], ["O", 0.9668, 0.4687, 0.8466], ["O", 0.646, 0.336, 0.9609], ["O", 0.5735, 0.0222, 0.7978], ["O", 0.329, 0.0925, 0.7891], ["O", 0.3343, 0.6953, 0.6818], ["O", 0.1534, 0.5378, 0.9122], ["O", 0.4531, 0.1509, 0.9113], ["O", 0.5798, 0.9272, 0.9086], ["Ti", 0.0031, 0.6904, 0.708], ["O", 0.2738, 0.8246, 0.9128], ["O", 0.1482, 0.678, 0.733], ["O", 0.3906, 0.9992, 0.7362], ["O", 0.3498, 0.182, 0.6822], ["Ti", 0.8249, 0.8295, 0.8442], ["O", 0.1707, 0.3457, 0.7908], ["O", 0.6395, 0.2135, 0.7398], ["O", 0.7565, 0.7358, 0.8882], ["O", 0.7116, 0.7788, 0.7415], ["Ti", 0.9065, 0.9072, 0.766], ["O", 0.0078, 0.5035, 0.7899], ["Al", 0.4943, 0.3142, 0.94], ["O", 0.1746, 0.3015, 0.91], ["O", 0.6543, 0.8219, 0.9605], ["Al", 0.9662, 0.599, 0.8204], ["O", 0.0189, 0.5482, 0.9626], ["O", 0.6823, 0.8387, 0.6802], ["O", 0.6289, 0.5402, 0.7727], ["O", 0.8357, 0.697, 0.9603], ["O", 0.1583, 0.8303, 0.6827], ["Ti", 0.6106, 0.4508, 0.8173], ["O", 0.4855, 0.9979, 0.6822], ["Ti", 0.6692, 0.4161, 0.752], ["O", 0.194, 0.2183, 0.7357], ["O", 0.8668, 0.1803, 0.6824], ["O", 0.5249, 0.5534, 0.8448], ["O", 0.1078, 0.7778, 0.8148], ["O", 0.458, 0.7858, 0.7393], ["O", 0.1763, 0.3274, 0.6829], ["O", 0.9007, 0.0339, 0.7368], ["O", 0.9674, 0.8217, 0.7355], ["O", 0.9273, 0.5472, 0.9041], ["Ti", 0.5072, 0.1647, 0.7068], ["O", 0.4485, 0.6256, 0.9115], ["O", 0.8021, 0.6001, 0.8266], ["Ti", 0.4961, 0.1515, 0.8689], ["O", 0.8865, 0.2352, 0.8995], ["O", 0.3972, 0.3527, 0.8037], ["Ti", 0.5192, 0.6644, 0.7569], ["O", 0.488, 0.4883, 0.68], ["Ti", 0.0364, 0.3692, 0.8154], ["Ti", 0.1766, 0.9634, 0.8217], ["O", 0.347, 0.6659, 0.9614], ["Al", 0.0166, 0.5033, 0.7487], ["O", 0.6466, 0.1153, 0.8613], ["Al", 0.7385, 0.0397, 0.8898], ["Ti", 0.3455, 0.9798, 0.9369], ["Al", 0.7065, 0.0657, 0.8268], ["O", 0.8435, 0.6972, 0.6823], ["Ti", 0.3573, 0.363, 0.7089], ["O", 0.7495, 0.9547, 0.8517], ["O", 0.1926, 0.4453, 0.8448], ["Ti", 0.9891, 0.1734, 0.9326], ["O", 0.4791, 0.9687, 0.9625], ["O", 0.9967, 0.0104, 0.9596], ["O", 0.5417, 0.4268, 0.9061], ["O", 0.5682, 0.3214, 0.8492], ["O", 0.9869, 0.0046, 0.6817], ["O", 0.6327, 0.3168, 0.7902], ["Ti", 0.8827, 0.8357, 0.9285], ["O", 0.6476, 0.3078, 0.681], ["Ti", 0.3436, 0.8152, 0.7151], ["Ti", 0.8264, 0.8541, 0.7051], ["O", 0.4832, 0.3163, 0.7315], ["Ti", 0.2365, 0.2152, 0.7767], ["Ti", 0.3469, 0.4844, 0.8196], ["Ti", 0.0064, 0.2082, 0.7124], ["O", 0.864, 0.5229, 0.7379], ["O", 0.7977, 0.8362, 0.8017], ["O", 0.0133, 0.9325, 0.8467], ["O", 0.1485, 0.3414, 0.9637], ["O", 0.8592, 0.1742, 0.9612], ["O", 0.3434, 0.1537, 0.9615], ["Al", 0.5054, 0.7943, 0.9365], ["O", 0.3908, 0.507, 0.736], ["O", 0.8779, 0.005, 0.9097], ["O", 0.0777, 0.04, 0.7893], ["Ti", 0.0852, 0.6815, 0.9295], ["O", 0.0268, 0.8234, 0.9143], ["Ti", 0.5021, 0.1049, 0.7734], ["O", 0.3228, 0.0304, 0.8506], ["O", 0.8788, 0.1993, 0.8148], ["O", 0.0123, 0.3478, 0.7351]]}, "structure_after_r2scan": {"lattice_angstrom": [[9.228, 5.328, 0.0], [-9.228, 5.328, 0.0], [0.0, 0.0, 42.593]], "sites_fractional": [["Si", 0.9988, 0.5056, 0.6441], ["Si", 0.1663, 0.8333, 0.6436], ["Si", 0.9991, 0.0007, 0.6433], ["Si", 0.1688, 0.334, 0.644], ["Si", 0.3328, 0.6693, 0.6437], ["Si", 0.3355, 0.1676, 0.6436], ["Si", 0.4992, 0.4981, 0.6423], ["Si", 0.6677, 0.8344, 0.6421], ["Si", 0.4994, 0.9977, 0.6431], ["Si", 0.6641, 0.3292, 0.6434], ["Si", 0.8325, 0.6687, 0.643], ["Si", 0.8385, 0.1681, 0.6445], ["C", 0.1665, 0.668, 0.6285], ["C", 0.3331, 0.9998, 0.6291], ["C", 0.1674, 0.1667, 0.6293], ["C", 0.333, 0.5015, 0.6292], ["C", 0.5007, 0.8333, 0.6286], ["C", 0.5002, 0.3325, 0.6279], ["C", 0.666, 0.6663, 0.6286], ["C", 0.8342, 0.0014, 0.6281], ["C", 0.6689, 0.1646, 0.6294], ["C", 0.8298, 0.4997, 0.6293], ["C", 0.0005, 0.8343, 0.6288], ["C", 0.0026, 0.3379, 0.6301], ["Si", 0.1665, 0.6667, 0.5844], ["Si", 0.3329, 0.9998, 0.5845], ["Si", 0.1668, 0.1665, 0.5846], ["Si", 0.3327, 0.5001, 0.5846], ["Si", 0.5001, 0.8334, 0.5843], ["Si", 0.5, 0.3329, 0.5841], ["Si", 0.6666, 0.6663, 0.5842], ["Si", 0.8334, 0.0005, 0.5842], ["Si", 0.6672, 0.1659, 0.5847], ["Si", 0.8323, 0.4998, 0.5846], ["Si", 0.0002, 0.8335, 0.5844], ["Si", 0.0007, 0.3345, 0.585], ["C", 0.1667, 0.5, 0.5696], ["C", 0.3333, 0.8333, 0.5696], ["C", 0.1667, 1.0, 0.5696], ["C", 0.3333, 0.3333, 0.5696], ["C", 0.5, 0.6667, 0.5696], ["C", 0.5, 0.1667, 0.5696], ["C", 0.6667, 0.5, 0.5696], ["C", 0.8333, 0.8333, 0.5696], ["C", 0.6667, 1.0, 0.5696], ["C", 0.8333, 0.3333, 0.5696], ["C", 0.0, 0.6667, 0.5696], ["C", 0.0, 0.1667, 0.5696], ["Si", 0.1667, 0.5, 0.5252], ["Si", 0.3333, 0.8333, 0.5252], ["Si", 0.1667, 1.0, 0.5252], ["Si", 0.3333, 0.3333, 0.5252], ["Si", 0.5, 0.6667, 0.5252], ["Si", 0.5, 0.1667, 0.5252], ["Si", 0.6667, 0.5, 0.5252], ["Si", 0.8333, 0.8333, 0.5252], ["Si", 0.6667, 1.0, 0.5252], ["Si", 0.8333, 0.3333, 0.5252], ["Si", 0.0, 0.6667, 0.5252], ["Si", 0.0, 0.1667, 0.5252], ["C", 0.1667, 0.6667, 0.5104], ["C", 0.3333, 0.0, 0.5104], ["C", 0.1667, 0.1667, 0.5104], ["C", 0.3333, 0.5, 0.5104], ["C", 0.5, 0.8333, 0.5104], ["C", 0.5, 0.3333, 0.5104], ["C", 0.6667, 0.6667, 0.5104], ["C", 0.8333, 0.0, 0.5104], ["C", 0.6667, 0.1667, 0.5104], ["C", 0.8333, 0.5, 0.5104], ["C", 0.0, 0.8333, 0.5104], ["C", 0.0, 0.3333, 0.5104], ["Si", 0.1667, 0.6667, 0.466], ["Si", 0.3333, 0.0, 0.466], ["Si", 0.1667, 0.1667, 0.466], ["Si", 0.3333, 0.5, 0.466], ["Si", 0.5, 0.8333, 0.466], ["Si", 0.5, 0.3333, 0.466], ["Si", 0.6667, 0.6667, 0.466], ["Si", 0.8333, 0.0, 0.466], ["Si", 0.6667, 0.1667, 0.466], ["Si", 0.8333, 0.5, 0.466], ["Si", 0.0, 0.8333, 0.466], ["Si", 0.0, 0.3333, 0.466], ["C", 1.0, 0.5, 0.4514], ["C", 0.1667, 0.8333, 0.4514], ["C", 0.0, 0.0, 0.4514], ["C", 0.1667, 0.3333, 0.4514], ["C", 0.3333, 0.6667, 0.4514], ["C", 0.3333, 0.1667, 0.4514], ["C", 0.5, 0.5, 0.4514], ["C", 0.6667, 0.8333, 0.4514], ["C", 0.5, 1.0, 0.4514], ["C", 0.6667, 0.3333, 0.4514], ["C", 0.8333, 0.6667, 0.4514], ["C", 0.8333, 0.1667, 0.4514], ["Si", 1.0, 0.5, 0.4069], ["Si", 0.1667, 0.8333, 0.4069], ["Si", 0.0, 0.0, 0.4069], ["Si", 0.1667, 0.3333, 0.4069], ["Si", 0.3333, 0.6667, 0.4069], ["Si", 0.3333, 0.1667, 0.4069], ["Si", 0.5, 0.5, 0.4069], ["Si", 0.6667, 0.8333, 0.4069], ["Si", 0.5, 1.0, 0.4069], ["Si", 0.6667, 0.3333, 0.4069], ["Si", 0.8333, 0.6667, 0.4069], ["Si", 0.8333, 0.1667, 0.4069], ["C", 0.1667, 0.6667, 0.3921], ["C", 0.3333, 0.0, 0.3921], ["C", 0.1667, 0.1667, 0.3921], ["C", 0.3333, 0.5, 0.3921], ["C", 0.5, 0.8333, 0.3921], ["C", 0.5, 0.3333, 0.3921], ["C", 0.6667, 0.6667, 0.3921], ["C", 0.8333, 0.0, 0.3921], ["C", 0.6667, 0.1667, 0.3921], ["C", 0.8333, 0.5, 0.3921], ["C", 0.0, 0.8333, 0.3921], ["C", 0.0, 0.3333, 0.3921], ["H", 0.1667, 0.6667, 0.367], ["H", 0.3333, 0.0, 0.367], ["H", 0.1667, 0.1667, 0.367], ["H", 0.3333, 0.5, 0.367], ["H", 0.5, 0.8333, 0.367], ["H", 0.5, 0.3333, 0.367], ["H", 0.6667, 0.6667, 0.367], ["H", 0.8333, 0.0, 0.367], ["H", 0.6667, 0.1667, 0.367], ["H", 0.8333, 0.5, 0.367], ["H", 0.0, 0.8333, 0.367], ["H", 0.0, 0.3333, 0.367], ["Si", 0.0025, 0.5069, 0.9999], ["Si", 0.1677, 0.8333, 0.0018], ["Si", 0.0002, 0.0005, 0.9993], ["Si", 0.1633, 0.3352, 0.0022], ["Si", 0.3364, 0.6669, 0.0001], ["Si", 0.334, 0.1641, 0.0004], ["Si", 0.4896, 0.4891, 0.9988], ["Si", 0.6648, 0.8296, 0.999], ["Si", 0.4992, 0.996, 0.0012], ["Si", 0.6648, 0.3338, 0.9986], ["Si", 0.8308, 0.6684, 0.9986], ["Si", 0.8366, 0.1668, 0.9994], ["C", 0.1703, 0.6682, 0.0153], ["C", 0.334, 0.9994, 0.0157], ["C", 0.1667, 0.1668, 0.0141], ["C", 0.3317, 0.4995, 0.0152], ["C", 0.5013, 0.8321, 0.0153], ["C", 0.4984, 0.3306, 0.0152], ["C", 0.6608, 0.6606, 0.0132], ["C", 0.8327, 0.9977, 0.014], ["C", 0.6677, 0.1663, 0.013], ["C", 0.8323, 0.5015, 0.0134], ["C", 0.9994, 0.8336, 0.0142], ["C", 0.9973, 0.336, 0.0151], ["Si", 0.1676, 0.6668, 0.0593], ["Si", 0.3336, 0.0, 0.0595], ["Si", 0.1667, 0.1664, 0.0589], ["Si", 0.3335, 0.5002, 0.0593], ["Si", 0.5002, 0.8329, 0.0592], ["Si", 0.4998, 0.3331, 0.059], ["Si", 0.6651, 0.6648, 0.0582], ["Si", 0.833, 0.9993, 0.0586], ["Si", 0.6671, 0.1667, 0.0584], ["Si", 0.8328, 0.5003, 0.0583], ["Si", 0.9994, 0.8333, 0.0589], ["Si", 0.999, 0.334, 0.0592], ["C", 0.1667, 0.5, 0.0738], ["C", 0.3333, 0.8333, 0.0738], ["C", 0.1667, 1.0, 0.0738], ["C", 0.3333, 0.3333, 0.0738], ["C", 0.5, 0.6667, 0.0738], ["C", 0.5, 0.1667, 0.0738], ["C", 0.6667, 0.5, 0.0738], ["C", 0.8333, 0.8333, 0.0738], ["C", 0.6667, 1.0, 0.0738], ["C", 0.8333, 0.3333, 0.0738], ["C", 0.0, 0.6667, 0.0738], ["C", 0.0, 0.1667, 0.0738], ["Si", 0.1667, 0.5, 0.1182], ["Si", 0.3333, 0.8333, 0.1182], ["Si", 0.1667, 1.0, 0.1182], ["Si", 0.3333, 0.3333, 0.1182], ["Si", 0.5, 0.6667, 0.1182], ["Si", 0.5, 0.1667, 0.1182], ["Si", 0.6667, 0.5, 0.1182], ["Si", 0.8333, 0.8333, 0.1182], ["Si", 0.6667, 1.0, 0.1182], ["Si", 0.8333, 0.3333, 0.1182], ["Si", 0.0, 0.6667, 0.1182], ["Si", 0.0, 0.1667, 0.1182], ["C", 0.1667, 0.6667, 0.133], ["C", 0.3333, 0.0, 0.133], ["C", 0.1667, 0.1667, 0.133], ["C", 0.3333, 0.5, 0.133], ["C", 0.5, 0.8333, 0.133], ["C", 0.5, 0.3333, 0.133], ["C", 0.6667, 0.6667, 0.133], ["C", 0.8333, 0.0, 0.133], ["C", 0.6667, 0.1667, 0.133], ["C", 0.8333, 0.5, 0.133], ["C", 0.0, 0.8333, 0.133], ["C", 0.0, 0.3333, 0.133], ["Si", 0.1667, 0.6667, 0.1774], ["Si", 0.3333, 0.0, 0.1774], ["Si", 0.1667, 0.1667, 0.1774], ["Si", 0.3333, 0.5, 0.1774], ["Si", 0.5, 0.8333, 0.1774], ["Si", 0.5, 0.3333, 0.1774], ["Si", 0.6667, 0.6667, 0.1774], ["Si", 0.8333, 0.0, 0.1774], ["Si", 0.6667, 0.1667, 0.1774], ["Si", 0.8333, 0.5, 0.1774], ["Si", 0.0, 0.8333, 0.1774], ["Si", 0.0, 0.3333, 0.1774], ["C", 1.0, 0.5, 0.192], ["C", 0.1667, 0.8333, 0.192], ["C", 0.0, 0.0, 0.192], ["C", 0.1667, 0.3333, 0.192], ["C", 0.3333, 0.6667, 0.192], ["C", 0.3333, 0.1667, 0.192], ["C", 0.5, 0.5, 0.192], ["C", 0.6667, 0.8333, 0.192], ["C", 0.5, 1.0, 0.192], ["C", 0.6667, 0.3333, 0.192], ["C", 0.8333, 0.6667, 0.192], ["C", 0.8333, 0.1667, 0.192], ["Si", 1.0, 0.5, 0.2365], ["Si", 0.1667, 0.8333, 0.2365], ["Si", 0.0, 0.0, 0.2365], ["Si", 0.1667, 0.3333, 0.2365], ["Si", 0.3333, 0.6667, 0.2365], ["Si", 0.3333, 0.1667, 0.2365], ["Si", 0.5, 0.5, 0.2365], ["Si", 0.6667, 0.8333, 0.2365], ["Si", 0.5, 1.0, 0.2365], ["Si", 0.6667, 0.3333, 0.2365], ["Si", 0.8333, 0.6667, 0.2365], ["Si", 0.8333, 0.1667, 0.2365], ["C", 0.1667, 0.6667, 0.2513], ["C", 0.3333, 0.0, 0.2513], ["C", 0.1667, 0.1667, 0.2513], ["C", 0.3333, 0.5, 0.2513], ["C", 0.5, 0.8333, 0.2513], ["C", 0.5, 0.3333, 0.2513], ["C", 0.6667, 0.6667, 0.2513], ["C", 0.8333, 0.0, 0.2513], ["C", 0.6667, 0.1667, 0.2513], ["C", 0.8333, 0.5, 0.2513], ["C", 0.0, 0.8333, 0.2513], ["C", 0.0, 0.3333, 0.2513], ["H", 0.1667, 0.6667, 0.2764], ["H", 0.3333, 0.0, 0.2764], ["H", 0.1667, 0.1667, 0.2764], ["H", 0.3333, 0.5, 0.2764], ["H", 0.5, 0.8333, 0.2764], ["H", 0.5, 0.3333, 0.2764], ["H", 0.6667, 0.6667, 0.2764], ["H", 0.8333, 0.0, 0.2764], ["H", 0.6667, 0.1667, 0.2764], ["H", 0.8333, 0.5, 0.2764], ["H", 0.0, 0.8333, 0.2764], ["H", 0.0, 0.3333, 0.2764], ["Ti", 0.5769, 0.5796, 0.8877], ["O", 0.1799, 0.841, 0.9633], ["Ti", 0.2863, 0.4619, 0.9321], ["O", 0.4471, 0.4447, 0.9608], ["O", 0.9897, 0.5335, 0.6816], ["O", 0.4334, 0.6312, 0.7954], ["Ti", 0.0048, 0.4288, 0.8881], ["O", 0.9849, 0.4637, 0.8458], ["O", 0.6487, 0.3355, 0.9611], ["O", 0.5806, 0.0119, 0.7979], ["O", 0.3354, 0.0806, 0.7891], ["O", 0.3333, 0.6869, 0.6817], ["O", 0.168, 0.5349, 0.9125], ["O", 0.456, 0.1471, 0.9113], ["O", 0.5899, 0.9283, 0.9084], ["Ti", 0.0044, 0.6835, 0.7073], ["O", 0.2841, 0.8209, 0.9134], ["O", 0.1498, 0.6696, 0.7327], ["O", 0.3937, 0.9887, 0.736], ["O", 0.3503, 0.1765, 0.6824], ["Ti", 0.8426, 0.8368, 0.8456], ["O", 0.179, 0.3366, 0.79], ["O", 0.6404, 0.2034, 0.7394], ["O", 0.7667, 0.732, 0.8872], ["O", 0.7133, 0.7686, 0.742], ["Ti", 0.9127, 0.8975, 0.7662], ["O", 0.0157, 0.4943, 0.789], ["Al", 0.4971, 0.3089, 0.9399], ["O", 0.1909, 0.2969, 0.9114], ["O", 0.6568, 0.8223, 0.9609], ["Al", 0.9749, 0.5872, 0.8196], ["O", 0.0205, 0.5422, 0.9623], ["O", 0.6815, 0.834, 0.6807], ["O", 0.6312, 0.5274, 0.7734], ["O", 0.8369, 0.6953, 0.9604], ["O", 0.1581, 0.8249, 0.6828], ["Ti", 0.6164, 0.4377, 0.8177], ["O", 0.4852, 0.9912, 0.682], ["Ti", 0.6702, 0.4041, 0.752], ["O", 0.1931, 0.2067, 0.7349], ["O", 0.8669, 0.1742, 0.6825], ["O", 0.5296, 0.5394, 0.8448], ["O", 0.1109, 0.7689, 0.8147], ["O", 0.4562, 0.7723, 0.7395], ["O", 0.1771, 0.3219, 0.683], ["O", 0.9008, 0.0221, 0.7367], ["O", 0.9696, 0.8116, 0.7359], ["O", 0.9436, 0.5434, 0.9027], ["Ti", 0.5067, 0.1553, 0.7064], ["O", 0.4608, 0.6258, 0.9114], ["O", 0.8064, 0.5745, 0.8262], ["Ti", 0.5023, 0.1381, 0.8694], ["O", 0.9016, 0.233, 0.8999], ["O", 0.3997, 0.3359, 0.8043], ["Ti", 0.5201, 0.6536, 0.7572], ["O", 0.488, 0.4828, 0.6804], ["Ti", 0.0445, 0.3598, 0.8145], ["Ti", 0.1866, 0.9552, 0.8218], ["O", 0.3527, 0.6655, 0.9613], ["Al", 0.0182, 0.493, 0.7478], ["O", 0.6618, 0.1157, 0.8615], ["Al", 0.751, 0.0402, 0.8903], ["Ti", 0.346, 0.9761, 0.9373], ["Al", 0.7147, 0.0618, 0.8268], ["O", 0.8437, 0.6916, 0.6825], ["Ti", 0.3572, 0.3525, 0.7085], ["O", 0.7628, 0.9556, 0.852], ["O", 0.1985, 0.4265, 0.845], ["Ti", 0.9973, 0.1698, 0.934], ["O", 0.4822, 0.9705, 0.9624], ["O", 0.003, 0.0089, 0.96], ["O", 0.5499, 0.4256, 0.9067], ["O", 0.5663, 0.3053, 0.8498], ["O", 0.9864, 0.999, 0.6821], ["O", 0.6363, 0.3034, 0.7901], ["Ti", 0.8912, 0.8325, 0.9286], ["O", 0.6466, 0.302, 0.6813], ["Ti", 0.3438, 0.8048, 0.7149], ["Ti", 0.8242, 0.8471, 0.7053], ["O", 0.4796, 0.3026, 0.7327], ["Ti", 0.2432, 0.2067, 0.7757], ["Ti", 0.3528, 0.4701, 0.8197], ["Ti", 0.0066, 0.1971, 0.7118], ["O", 0.865, 0.5124, 0.7378], ["O", 0.8118, 0.8244, 0.8031], ["O", 0.032, 0.9406, 0.8474], ["O", 0.1506, 0.3394, 0.9639], ["O", 0.864, 0.1702, 0.9612], ["O", 0.346, 0.1539, 0.9616], ["Al", 0.5111, 0.7936, 0.9361], ["O", 0.3918, 0.4927, 0.7372], ["O", 0.887, 0.0011, 0.9098], ["O", 0.0857, 0.0315, 0.7884], ["Ti", 0.095, 0.6728, 0.9294], ["O", 0.0334, 0.8172, 0.9146], ["Ti", 0.5067, 0.0931, 0.7733], ["O", 0.3327, 0.0119, 0.8503], ["O", 0.8867, 0.1906, 0.8138], ["O", 0.0146, 0.3367, 0.735]]}, "definitions": "The barrier for holes is the channel's valence edge less the insulator's, and that for electrons is the insulator's conduction edge less the channel's. By our own rule, the glass's valence edge passes over one filled level for every 20 anions, which in oxides usually puts it 0.2 to 0.7 eV under the highest, and with nitrogen can put it further. Its conduction edge passes over up to as many empty levels that are spread over fewer than ten atoms.", "run_times": ["r²SCAN and HSE06 on the channel's crystal (8 atoms): 8 s on 16 vCPUs (Intel Xeon).", "melt, quench and vibrations of the glass with PET-MAD, 6 runs (116 atoms): 2,775 to 2,867 s each on 4 vCPUs (AMD EPYC).", "r²SCAN relaxation of the glass in the DFT code, 6 runs (116 atoms): 217 to 786 s each on 16 vCPUs (AMD EPYC, Intel Xeon).", "levels of the glass in the DFT code, once with HSE06 and twice with dielectric-dependent PBE0, 6 runs (116 atoms): 371 to 501 s each on 16 vCPUs (AMD EPYC, Intel Xeon).", "melt and quench of the insulator on the channel with PET-MAD, 10 runs (267 atoms): 1,527 to 2,551 s each on 16 vCPUs (AMD EPYC).", "r²SCAN relaxation of the stack in the DFT code, 10 runs (363 atoms): 159 to 641 s each on 16 vCPUs (AMD EPYC, Intel Xeon)."]}